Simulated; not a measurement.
{"material": "amorphous Al₀.₉La₀.₁O₁.₅ on GaN", "family": "amorphous insulators on GaN and silicon carbide", "design": {"channel": "GaN", "host": "Al", "guest": "La", "share": 0.1, "nitrogen": 0}, "what": "one periodic stack of amorphous Al₀.₉La₀.₁O₁.₅ and GaN(0001), with two interfaces", "formula": "Al45Ga120La5H18N120O84", "method": "Quenched from the melt with the learned potential PET-MAD, and partly relaxed in r²SCAN with the channel's inner planes held. The barriers use this stack's line-up, HSE06 edges for the channel, and dielectric-dependent PBE0 edges for the vibrating glass. The channel is two mirrored halves, whose backs are capped with hydrogen and face each other across a gap.", "check_against_measurements": {"summary": "Barriers for holes were compared with 18 photoemission values from three groups, mostly of simple oxides on GaN. A change of insulator within one group's values was 0.63 eV off, against 1.03 eV for predicting no change, but among the metal oxides alone it was hardly better than predicting no change. Barriers for electrons failed the same check (1.6 eV off, no better than no change), and oxynitrides, the interface's own dipole and the other properties are unchecked.", "properties": {"barrier for holes": {"bar": "missed, with an error in a change of 0.63 eV, where 0.5 was allowed and predicting no change gives 1.03", "least_change_taken_as_resolved": "0.65 eV"}}, "failed": {"barrier for electrons": "an error in a change of 1.63 eV, against a bar of 0.50 and 1.60 for predicting no change"}}, "known_limit": "Against 12 measured cases on GaN and SiC, ten of this method's conduction edges were within about 0.8 eV, as often high as low. MgO's was about 3 eV too low, and that of an oxide of Al and Ti 1.5 eV too high. So a change in the barrier for electrons between insulators was no better than predicting none.", "caveats": ["By our own rule, a cell is partly crystallised if its cations' strongest Bragg peak is over half a perfect crystal's. Glassy ones have 0.15 to 0.4 of it, and some lie between.", "The hybrid's gaps of these glasses can miss those of real films by about 2 eV either way. Silica's is 9.9 eV against a measured 8.9 (Afanas'ev and Stesmans, 2000), and MgO's barriers on GaN are 2.3 eV for holes and 0.1 for electrons, against a measured 1.2 and 2.8 (Supardan and colleagues, 2019)."], "against_photoemission": "This very pair wasn't compared. In the check's Al₂O₃ on GaN, the insulator's conduction edge over the channel's valence edge is 0.13 eV above the median of 3 series of measurements (whose values span 0.8 eV), and the barrier for holes is within 0.1 eV of the median of 2 series of measurements (whose values span 0.8 eV). This design may miss by another amount.", "quench_ps": 13.8, "partly_crystallised": false, "strongest_bragg_peak_of_the_cations": 0.148, "barriers_ev": {"electrons": 2.369, "holes": 1.542}, "r2scan_gap_at_one_k_point_ev": 2.22, "largest_force_left_ev_angstrom": 0.074, "structure_from_learned_potential": {"lattice_angstrom": [[9.567, 5.524, 0.0], [-9.567, 5.524, 0.0], [0.0, 0.0, 47.237]], "sites_fractional": [["Ga", 0.9938, 0.4886, 0.5922], ["Ga", 0.1644, 0.8244, 0.5925], ["Ga", 0.9996, 0.9936, 0.5905], ["Ga", 0.1678, 0.3379, 0.5955], ["Ga", 0.3373, 0.6602, 0.5957], ["Ga", 0.3293, 0.1589, 0.5947], ["Ga", 0.5029, 0.4949, 0.5955], ["Ga", 0.672, 0.8313, 0.5935], ["Ga", 0.5045, 0.9969, 0.5941], ["Ga", 0.6645, 0.3256, 0.5915], ["Ga", 0.8334, 0.6587, 0.5942], ["Ga", 0.837, 0.1627, 0.5902], ["N", 0.1677, 0.658, 0.5816], ["N", 0.3343, 0.9933, 0.5812], ["N", 0.1663, 0.1675, 0.5814], ["N", 0.3382, 0.4969, 0.581], ["N", 0.5017, 0.8292, 0.5811], ["N", 0.4948, 0.3237, 0.5802], ["N", 0.6693, 0.6642, 0.581], ["N", 0.8341, 0.9947, 0.5786], ["N", 0.6678, 0.1608, 0.5794], ["N", 0.8304, 0.4932, 0.5788], ["N", 0.9986, 0.8256, 0.5791], ["N", 0.002, 0.3298, 0.5786], ["Ga", 0.1675, 0.6654, 0.5394], ["Ga", 0.3339, 0.9997, 0.5393], ["Ga", 0.1674, 0.1683, 0.5394], ["Ga", 0.3342, 0.4996, 0.5396], ["Ga", 0.5, 0.8325, 0.5394], ["Ga", 0.4986, 0.3323, 0.5391], ["Ga", 0.667, 0.6661, 0.5394], ["Ga", 0.8329, 0.9987, 0.5378], ["Ga", 0.6664, 0.1659, 0.5382], ["Ga", 0.8331, 0.4996, 0.5382], ["Ga", 0.9992, 0.8315, 0.5382], ["Ga", 0.0012, 0.3334, 0.5381], ["N", 0.0, 0.5, 0.5254], ["N", 0.1667, 0.8333, 0.5254], ["N", 0.0, 0.0, 0.5254], ["N", 0.1667, 0.3333, 0.5254], ["N", 0.3333, 0.6667, 0.5254], ["N", 0.3333, 0.1667, 0.5254], ["N", 0.5, 0.5, 0.5254], ["N", 0.6667, 0.8333, 0.5254], ["N", 0.5, 0.0, 0.5254], ["N", 0.6667, 0.3333, 0.5254], ["N", 0.8333, 0.6667, 0.5254], ["N", 0.8333, 0.1667, 0.5254], ["Ga", 0.0, 0.5, 0.484], ["Ga", 0.1667, 0.8333, 0.484], ["Ga", 0.0, 0.0, 0.484], ["Ga", 0.1667, 0.3333, 0.484], ["Ga", 0.3333, 0.6667, 0.484], ["Ga", 0.3333, 0.1667, 0.484], ["Ga", 0.5, 0.5, 0.484], ["Ga", 0.6667, 0.8333, 0.484], ["Ga", 0.5, 0.0, 0.484], ["Ga", 0.6667, 0.3333, 0.484], ["Ga", 0.8333, 0.6667, 0.484], ["Ga", 0.8333, 0.1667, 0.484], ["N", 0.1667, 0.6667, 0.4705], ["N", 0.3333, 1.0, 0.4705], ["N", 0.1667, 0.1667, 0.4705], ["N", 0.3333, 0.5, 0.4705], ["N", 0.5, 0.8333, 0.4705], ["N", 0.5, 0.3333, 0.4705], ["N", 0.6667, 0.6667, 0.4705], ["N", 0.8333, 1.0, 0.4705], ["N", 0.6667, 0.1667, 0.4705], ["N", 0.8333, 0.5, 0.4705], ["N", 0.0, 0.8333, 0.4705], ["N", 1.0, 0.3333, 0.4705], ["Ga", 0.1667, 0.6667, 0.429], ["Ga", 0.3333, 1.0, 0.429], ["Ga", 0.1667, 0.1667, 0.429], ["Ga", 0.3333, 0.5, 0.429], ["Ga", 0.5, 0.8333, 0.429], ["Ga", 0.5, 0.3333, 0.429], ["Ga", 0.6667, 0.6667, 0.429], ["Ga", 0.8333, 1.0, 0.429], ["Ga", 0.6667, 0.1667, 0.429], ["Ga", 0.8333, 0.5, 0.429], ["Ga", 0.0, 0.8333, 0.429], ["Ga", 1.0, 0.3333, 0.429], ["N", 0.0, 0.5, 0.4155], ["N", 0.1667, 0.8333, 0.4155], ["N", 0.0, 0.0, 0.4155], ["N", 0.1667, 0.3333, 0.4155], ["N", 0.3333, 0.6667, 0.4155], ["N", 0.3333, 0.1667, 0.4155], ["N", 0.5, 0.5, 0.4155], ["N", 0.6667, 0.8333, 0.4155], ["N", 0.5, 0.0, 0.4155], ["N", 0.6667, 0.3333, 0.4155], ["N", 0.8333, 0.6667, 0.4155], ["N", 0.8333, 0.1667, 0.4155], ["Ga", 0.0, 0.5, 0.374], ["Ga", 0.1667, 0.8333, 0.374], ["Ga", 0.0, 0.0, 0.374], ["Ga", 0.1667, 0.3333, 0.374], ["Ga", 0.3333, 0.6667, 0.374], ["Ga", 0.3333, 0.1667, 0.374], ["Ga", 0.5, 0.5, 0.374], ["Ga", 0.6667, 0.8333, 0.374], ["Ga", 0.5, 0.0, 0.374], ["Ga", 0.6667, 0.3333, 0.374], ["Ga", 0.8333, 0.6667, 0.374], ["Ga", 0.8333, 0.1667, 0.374], ["N", 0.1667, 0.6667, 0.3605], ["N", 0.3333, 1.0, 0.3605], ["N", 0.1667, 0.1667, 0.3605], ["N", 0.3333, 0.5, 0.3605], ["N", 0.5, 0.8333, 0.3605], ["N", 0.5, 0.3333, 0.3605], ["N", 0.6667, 0.6667, 0.3605], ["N", 0.8333, 1.0, 0.3605], ["N", 0.6667, 0.1667, 0.3605], ["N", 0.8333, 0.5, 0.3605], ["N", 0.0, 0.8333, 0.3605], ["N", 1.0, 0.3333, 0.3605], ["H", 0.3333, 1.0, 0.3389], ["H", 0.1667, 0.1667, 0.3389], ["H", 0.3333, 0.5, 0.3389], ["H", 0.5, 0.8333, 0.3389], ["H", 0.6667, 0.6667, 0.3389], ["H", 0.6667, 0.1667, 0.3389], ["H", 0.8333, 0.5, 0.3389], ["H", 0.0, 0.8333, 0.3389], ["H", 1.0, 0.3333, 0.3389], ["Ga", 0.9994, 0.5017, 0.9994], ["Ga", 0.1689, 0.84, 0.001], ["Ga", 0.008, 0.0061, 0.0013], ["Ga", 0.1631, 0.3361, 0.9994], ["Ga", 0.3318, 0.6698, 0.0008], ["Ga", 0.3384, 0.1742, 0.9996], ["Ga", 0.4966, 0.5019, 0.9994], ["Ga", 0.6615, 0.8314, 0.0005], ["Ga", 0.499, 0.9988, 0.0022], ["Ga", 0.6676, 0.3329, 0.0017], ["Ga", 0.8314, 0.6709, 0.0016], ["Ga", 0.8306, 0.1652, 0.9964], ["N", 0.1653, 0.6697, 0.013], ["N", 0.3349, 0.0072, 0.0145], ["N", 0.1718, 0.1736, 0.0137], ["N", 0.331, 0.5026, 0.0135], ["N", 0.4987, 0.8325, 0.0151], ["N", 0.5016, 0.3384, 0.0131], ["N", 0.6623, 0.6655, 0.0142], ["N", 0.8345, 0.9993, 0.012], ["N", 0.6669, 0.1661, 0.0139], ["N", 0.8339, 0.5032, 0.014], ["N", 0.0007, 0.8356, 0.0141], ["N", 0.9936, 0.3327, 0.0128], ["Ga", 0.1664, 0.6667, 0.0548], ["Ga", 0.3337, 0.0015, 0.0554], ["Ga", 0.168, 0.1681, 0.055], ["Ga", 0.333, 0.5002, 0.0547], ["Ga", 0.4999, 0.8328, 0.0557], ["Ga", 0.5, 0.3341, 0.0549], ["Ga", 0.6657, 0.6661, 0.0552], ["Ga", 0.8334, 0.0004, 0.0542], ["Ga", 0.6677, 0.1666, 0.0549], ["Ga", 0.8339, 0.5005, 0.0551], ["Ga", 0.0002, 0.8336, 0.0554], ["Ga", 0.9985, 0.3327, 0.0542], ["N", 0.0, 0.5, 0.0685], ["N", 0.1667, 0.8333, 0.0685], ["N", 0.0, 0.0, 0.0685], ["N", 0.1667, 0.3333, 0.0685], ["N", 0.3333, 0.6667, 0.0685], ["N", 0.3333, 0.1667, 0.0685], ["N", 0.5, 0.5, 0.0685], ["N", 0.6667, 0.8333, 0.0685], ["N", 0.5, 0.0, 0.0685], ["N", 0.6667, 0.3333, 0.0685], ["N", 0.8333, 0.6667, 0.0685], ["N", 0.8333, 0.1667, 0.0685], ["Ga", 0.0, 0.5, 0.11], ["Ga", 0.1667, 0.8333, 0.11], ["Ga", 0.0, 0.0, 0.11], ["Ga", 0.1667, 0.3333, 0.11], ["Ga", 0.3333, 0.6667, 0.11], ["Ga", 0.3333, 0.1667, 0.11], ["Ga", 0.5, 0.5, 0.11], ["Ga", 0.6667, 0.8333, 0.11], ["Ga", 0.5, 0.0, 0.11], ["Ga", 0.6667, 0.3333, 0.11], ["Ga", 0.8333, 0.6667, 0.11], ["Ga", 0.8333, 0.1667, 0.11], ["N", 0.1667, 0.6667, 0.1235], ["N", 0.3333, 1.0, 0.1235], ["N", 0.1667, 0.1667, 0.1235], ["N", 0.3333, 0.5, 0.1235], ["N", 0.5, 0.8333, 0.1235], ["N", 0.5, 0.3333, 0.1235], ["N", 0.6667, 0.6667, 0.1235], ["N", 0.8333, 1.0, 0.1235], ["N", 0.6667, 0.1667, 0.1235], ["N", 0.8333, 0.5, 0.1235], ["N", 0.0, 0.8333, 0.1235], ["N", 1.0, 0.3333, 0.1235], ["Ga", 0.1667, 0.6667, 0.1649], ["Ga", 0.3333, 1.0, 0.1649], ["Ga", 0.1667, 0.1667, 0.1649], ["Ga", 0.3333, 0.5, 0.1649], ["Ga", 0.5, 0.8333, 0.1649], ["Ga", 0.5, 0.3333, 0.1649], ["Ga", 0.6667, 0.6667, 0.1649], ["Ga", 0.8333, 1.0, 0.1649], ["Ga", 0.6667, 0.1667, 0.1649], ["Ga", 0.8333, 0.5, 0.1649], ["Ga", 0.0, 0.8333, 0.1649], ["Ga", 1.0, 0.3333, 0.1649], ["N", 0.0, 0.5, 0.1785], ["N", 0.1667, 0.8333, 0.1785], ["N", 0.0, 0.0, 0.1785], ["N", 0.1667, 0.3333, 0.1785], ["N", 0.3333, 0.6667, 0.1785], ["N", 0.3333, 0.1667, 0.1785], ["N", 0.5, 0.5, 0.1785], ["N", 0.6667, 0.8333, 0.1785], ["N", 0.5, 0.0, 0.1785], ["N", 0.6667, 0.3333, 0.1785], ["N", 0.8333, 0.6667, 0.1785], ["N", 0.8333, 0.1667, 0.1785], ["Ga", 0.0, 0.5, 0.2199], ["Ga", 0.1667, 0.8333, 0.2199], ["Ga", 0.0, 0.0, 0.2199], ["Ga", 0.1667, 0.3333, 0.2199], ["Ga", 0.3333, 0.6667, 0.2199], ["Ga", 0.3333, 0.1667, 0.2199], ["Ga", 0.5, 0.5, 0.2199], ["Ga", 0.6667, 0.8333, 0.2199], ["Ga", 0.5, 0.0, 0.2199], ["Ga", 0.6667, 0.3333, 0.2199], ["Ga", 0.8333, 0.6667, 0.2199], ["Ga", 0.8333, 0.1667, 0.2199], ["N", 0.1667, 0.6667, 0.2335], ["N", 0.3333, 1.0, 0.2335], ["N", 0.1667, 0.1667, 0.2335], ["N", 0.3333, 0.5, 0.2335], ["N", 0.5, 0.8333, 0.2335], ["N", 0.5, 0.3333, 0.2335], ["N", 0.6667, 0.6667, 0.2335], ["N", 0.8333, 1.0, 0.2335], ["N", 0.6667, 0.1667, 0.2335], ["N", 0.8333, 0.5, 0.2335], ["N", 0.0, 0.8333, 0.2335], ["N", 1.0, 0.3333, 0.2335], ["H", 0.3333, 1.0, 0.2551], ["H", 0.1667, 0.1667, 0.2551], ["H", 0.3333, 0.5, 0.2551], ["H", 0.5, 0.8333, 0.2551], ["H", 0.6667, 0.6667, 0.2551], ["H", 0.6667, 0.1667, 0.2551], ["H", 0.8333, 0.5, 0.2551], ["H", 0.0, 0.8333, 0.2551], ["H", 1.0, 0.3333, 0.2551], ["O", 0.6363, 0.2278, 0.7232], ["O", 0.7915, 0.629, 0.82], ["O", 0.1895, 0.4658, 0.7966], ["O", 0.5628, 0.3932, 0.9147], ["Al", 0.8635, 0.0451, 0.7443], ["Al", 0.8097, 0.5093, 0.9518], ["Al", 0.4743, 0.659, 0.9466], ["O", 0.012, 0.0946, 0.765], ["Al", 0.6098, 0.5023, 0.8299], ["Al", 0.5243, 0.8359, 0.6474], ["Al", 0.6292, 0.4964, 0.759], ["O", 0.3987, 0.2957, 0.6839], ["Al", 0.1068, 0.6514, 0.7011], ["Al", 0.8601, 0.0105, 0.6459], ["Al", 0.7595, 0.935, 0.8389], ["O", 0.6122, 0.787, 0.8538], ["O", 0.2781, 0.6974, 0.7167], ["Al", 0.8071, 0.2114, 0.8321], ["O", 0.7074, 0.4799, 0.8604], ["O", 0.9229, 0.4817, 0.715], ["Al", 0.4614, 0.6725, 0.8341], ["O", 0.9697, 0.6787, 0.6811], ["O", 0.978, 0.9637, 0.6299], ["Al", 0.6286, 0.1671, 0.6536], ["Al", 0.6655, 0.3203, 0.7921], ["Al", 0.9921, 0.0875, 0.8012], ["La", 0.1593, 0.1509, 0.8726], ["O", 0.0312, 0.6375, 0.818], ["O", 0.7288, 0.6997, 0.9], ["O", 0.1781, 0.9962, 0.6803], ["Al", 0.5464, 0.3014, 0.7028], ["O", 0.8556, 0.9152, 0.8113], ["O", 0.8527, 0.242, 0.871], ["Al", 0.8522, 0.0934, 0.8872], ["O", 0.1453, 0.3455, 0.9623], ["O", 0.6878, 0.0385, 0.8331], ["Al", 0.7057, 0.5259, 0.8965], ["O", 0.8557, 0.5286, 0.9151], ["O", 0.0699, 0.375, 0.6805], ["O", 0.0453, 0.008, 0.9626], ["Al", 0.2355, 0.5201, 0.6604], ["Al", 0.6692, 0.469, 0.6454], ["O", 0.2696, 0.3092, 0.9137], ["O", 0.9063, 0.0151, 0.8621], ["Al", 0.8316, 0.7618, 0.795], ["Al", 0.1147, 0.9498, 0.6461], ["O", 0.1758, 0.7246, 0.9189], ["Al", 0.6174, 0.7703, 0.8912], ["O", 0.9469, 0.089, 0.6759], ["O", 0.1928, 0.8461, 0.863], ["O", 0.3419, 0.6913, 0.9609], ["O", 0.377, 0.675, 0.6345], ["O", 0.6809, 0.3433, 0.9626], ["Al", 0.3299, 0.8379, 0.9449], ["O", 0.4952, 0.3931, 0.7315], ["O", 0.9473, 0.2189, 0.8124], ["O", 0.5864, 0.1527, 0.7812], ["O", 0.3385, 0.0184, 0.7396], ["O", 0.1798, 0.2469, 0.7172], ["Al", 0.3382, 0.1346, 0.6683], ["Al", 0.4321, 0.699, 0.706], ["Al", 0.813, 0.2915, 0.7103], ["O", 0.8901, 0.1953, 0.7244], ["Al", 0.0337, 0.5603, 0.9246], ["O", 0.4819, 0.9102, 0.7476], ["O", 0.2788, 0.1022, 0.6324], ["O", 0.692, 0.8699, 0.6332], ["O", 0.484, 0.974, 0.9641], ["O", 0.0654, 0.4275, 0.9118], ["O", 0.1101, 0.7661, 0.7289], ["O", 0.8323, 0.6113, 0.6324], ["O", 0.5642, 0.4011, 0.7983], ["Al", 0.007, 0.633, 0.6475], ["O", 0.7968, 0.1339, 0.9586], ["O", 0.7221, 0.9222, 0.7629], ["Al", 0.1499, 0.6913, 0.8466], ["O", 0.397, 0.9563, 0.9144], ["O", 0.7092, 0.9521, 0.9036], ["O", 0.9726, 0.8095, 0.7727], ["O", 0.1506, 0.1789, 0.8205], ["O", 0.5342, 0.4871, 0.6325], ["Al", 0.9597, 0.3197, 0.6499], ["La", 0.107, 0.9832, 0.7331], ["Al", 0.3488, 0.3798, 0.7088], ["O", 0.4632, 0.4982, 0.9594], ["Al", 0.1325, 0.3331, 0.8207], ["O", 0.751, 0.6229, 0.7271], ["O", 0.7883, 0.3561, 0.8208], ["O", 0.208, 0.882, 0.9625], ["Al", 0.032, 0.224, 0.6996], ["O", 0.6482, 0.3062, 0.6307], ["O", 0.8665, 0.9127, 0.7228], ["Al", 0.8687, 0.5311, 0.8381], ["O", 0.4709, 0.5236, 0.8387], ["O", 0.6856, 0.4437, 0.6823], ["O", 0.5296, 0.8314, 0.6828], ["La", 0.6279, 0.1354, 0.9333], ["O", 0.1348, 0.3564, 0.8578], ["O", 0.537, 0.7041, 0.7347], ["Al", 0.4165, 0.3512, 0.9355], ["O", 0.2385, 0.7329, 0.7739], ["Al", 0.8289, 0.5694, 0.7026], ["Al", 0.545, 0.8135, 0.765], ["La", 0.8431, 0.878, 0.9367], ["O", 0.959, 0.4642, 0.6312], ["O", 0.4676, 0.7229, 0.7968], ["O", 0.1534, 0.626, 0.6662], ["Al", 0.5185, 0.0875, 0.7488], ["O", 0.1623, 0.9876, 0.9104], ["O", 0.5409, 0.0021, 0.6338], ["O", 0.8192, 0.6651, 0.9624], ["O", 0.9967, 0.1541, 0.9095], ["O", 0.1148, 0.803, 0.6309], ["Al", 0.7248, 0.7634, 0.7386], ["O", 0.2975, 0.6752, 0.8364], ["O", 0.8677, 0.1615, 0.6287], ["La", 0.9902, 0.6143, 0.7687], ["O", 0.9767, 0.5244, 0.9606], ["O", 0.3457, 0.188, 0.958], ["O", 0.1534, 0.388, 0.6322], ["Al", 0.2796, 0.6437, 0.798], ["O", 0.4694, 0.6769, 0.9108], ["O", 0.005, 0.5382, 0.8647], ["O", 0.6817, 0.6693, 0.773], ["O", 0.6356, 0.7917, 0.9618], ["O", 0.7537, 0.4407, 0.7645], ["O", 0.3534, 0.5262, 0.6899], ["Al", 0.0212, 0.3953, 0.8758], ["Al", 0.2308, 0.8793, 0.8981], ["Al", 0.2935, 0.8314, 0.7418], ["O", 0.7913, 0.25, 0.6726], ["Al", 0.1976, 0.0246, 0.9468], ["Al", 0.119, 0.3094, 0.9276], ["O", 0.4979, 0.1472, 0.677]]}, "structure_after_r2scan": {"lattice_angstrom": [[9.567, 5.524, 0.0], [-9.567, 5.524, 0.0], [0.0, 0.0, 47.237]], "sites_fractional": [["Ga", 0.9949, 0.4906, 0.5926], ["Ga", 0.166, 0.827, 0.5927], ["Ga", 0.0007, 0.9956, 0.5911], ["Ga", 0.1694, 0.3405, 0.5958], ["Ga", 0.3389, 0.6624, 0.5961], ["Ga", 0.3306, 0.1613, 0.5949], ["Ga", 0.5043, 0.4969, 0.5957], ["Ga", 0.6733, 0.8334, 0.5939], ["Ga", 0.506, 0.9994, 0.5944], ["Ga", 0.6656, 0.3273, 0.5917], ["Ga", 0.8347, 0.6609, 0.5944], ["Ga", 0.8389, 0.1647, 0.5907], ["N", 0.1689, 0.6602, 0.5817], ["N", 0.3358, 0.9956, 0.5813], ["N", 0.1673, 0.1693, 0.5815], ["N", 0.3397, 0.4993, 0.5811], ["N", 0.5033, 0.8315, 0.5813], ["N", 0.4962, 0.3256, 0.5803], ["N", 0.6708, 0.6665, 0.5811], ["N", 0.8354, 0.9966, 0.5788], ["N", 0.6696, 0.1628, 0.5796], ["N", 0.8315, 0.495, 0.5789], ["N", 1.0, 0.8278, 0.5792], ["N", 0.0033, 0.332, 0.5788], ["Ga", 0.1676, 0.6655, 0.5396], ["Ga", 0.3341, 1.0, 0.5394], ["Ga", 0.1675, 0.1686, 0.5396], ["Ga", 0.3344, 0.5, 0.5398], ["Ga", 0.5002, 0.8328, 0.5396], ["Ga", 0.4988, 0.3326, 0.5392], ["Ga", 0.6672, 0.6665, 0.5396], ["Ga", 0.833, 0.999, 0.5381], ["Ga", 0.6667, 0.1661, 0.5385], ["Ga", 0.8332, 0.4999, 0.5384], ["Ga", 0.9992, 0.8318, 0.5384], ["Ga", 0.0013, 0.3338, 0.5383], ["N", 0.0, 0.5, 0.5254], ["N", 0.1667, 0.8333, 0.5254], ["N", 0.0, 0.0, 0.5254], ["N", 0.1667, 0.3333, 0.5254], ["N", 0.3333, 0.6667, 0.5254], ["N", 0.3333, 0.1667, 0.5254], ["N", 0.5, 0.5, 0.5254], ["N", 0.6667, 0.8333, 0.5254], ["N", 0.5, 0.0, 0.5254], ["N", 0.6667, 0.3333, 0.5254], ["N", 0.8333, 0.6667, 0.5254], ["N", 0.8333, 0.1667, 0.5254], ["Ga", 0.0, 0.5, 0.484], ["Ga", 0.1667, 0.8333, 0.484], ["Ga", 0.0, 0.0, 0.484], ["Ga", 0.1667, 0.3333, 0.484], ["Ga", 0.3333, 0.6667, 0.484], ["Ga", 0.3333, 0.1667, 0.484], ["Ga", 0.5, 0.5, 0.484], ["Ga", 0.6667, 0.8333, 0.484], ["Ga", 0.5, 0.0, 0.484], ["Ga", 0.6667, 0.3333, 0.484], ["Ga", 0.8333, 0.6667, 0.484], ["Ga", 0.8333, 0.1667, 0.484], ["N", 0.1667, 0.6667, 0.4705], ["N", 0.3333, 1.0, 0.4705], ["N", 0.1667, 0.1667, 0.4705], ["N", 0.3333, 0.5, 0.4705], ["N", 0.5, 0.8333, 0.4705], ["N", 0.5, 0.3333, 0.4705], ["N", 0.6667, 0.6667, 0.4705], ["N", 0.8333, 1.0, 0.4705], ["N", 0.6667, 0.1667, 0.4705], ["N", 0.8333, 0.5, 0.4705], ["N", 0.0, 0.8333, 0.4705], ["N", 1.0, 0.3333, 0.4705], ["Ga", 0.1667, 0.6667, 0.429], ["Ga", 0.3333, 1.0, 0.429], ["Ga", 0.1667, 0.1667, 0.429], ["Ga", 0.3333, 0.5, 0.429], ["Ga", 0.5, 0.8333, 0.429], ["Ga", 0.5, 0.3333, 0.429], ["Ga", 0.6667, 0.6667, 0.429], ["Ga", 0.8333, 1.0, 0.429], ["Ga", 0.6667, 0.1667, 0.429], ["Ga", 0.8333, 0.5, 0.429], ["Ga", 0.0, 0.8333, 0.429], ["Ga", 1.0, 0.3333, 0.429], ["N", 0.0, 0.5, 0.4155], ["N", 0.1667, 0.8333, 0.4155], ["N", 0.0, 0.0, 0.4155], ["N", 0.1667, 0.3333, 0.4155], ["N", 0.3333, 0.6667, 0.4155], ["N", 0.3333, 0.1667, 0.4155], ["N", 0.5, 0.5, 0.4155], ["N", 0.6667, 0.8333, 0.4155], ["N", 0.5, 0.0, 0.4155], ["N", 0.6667, 0.3333, 0.4155], ["N", 0.8333, 0.6667, 0.4155], ["N", 0.8333, 0.1667, 0.4155], ["Ga", 0.0, 0.5, 0.374], ["Ga", 0.1667, 0.8333, 0.374], ["Ga", 0.0, 0.0, 0.374], ["Ga", 0.1667, 0.3333, 0.374], ["Ga", 0.3333, 0.6667, 0.374], ["Ga", 0.3333, 0.1667, 0.374], ["Ga", 0.5, 0.5, 0.374], ["Ga", 0.6667, 0.8333, 0.374], ["Ga", 0.5, 0.0, 0.374], ["Ga", 0.6667, 0.3333, 0.374], ["Ga", 0.8333, 0.6667, 0.374], ["Ga", 0.8333, 0.1667, 0.374], ["N", 0.1667, 0.6667, 0.3605], ["N", 0.3333, 1.0, 0.3605], ["N", 0.1667, 0.1667, 0.3605], ["N", 0.3333, 0.5, 0.3605], ["N", 0.5, 0.8333, 0.3605], ["N", 0.5, 0.3333, 0.3605], ["N", 0.6667, 0.6667, 0.3605], ["N", 0.8333, 1.0, 0.3605], ["N", 0.6667, 0.1667, 0.3605], ["N", 0.8333, 0.5, 0.3605], ["N", 0.0, 0.8333, 0.3605], ["N", 1.0, 0.3333, 0.3605], ["H", 0.3333, 1.0, 0.3389], ["H", 0.1667, 0.1667, 0.3389], ["H", 0.3333, 0.5, 0.3389], ["H", 0.5, 0.8333, 0.3389], ["H", 0.6667, 0.6667, 0.3389], ["H", 0.6667, 0.1667, 0.3389], ["H", 0.8333, 0.5, 0.3389], ["H", 0.0, 0.8333, 0.3389], ["H", 1.0, 0.3333, 0.3389], ["Ga", 0.9977, 0.5031, 0.9991], ["Ga", 0.168, 0.8415, 0.0009], ["Ga", 0.0074, 0.007, 0.0014], ["Ga", 0.1618, 0.3373, 0.9994], ["Ga", 0.3303, 0.671, 0.0008], ["Ga", 0.3375, 0.1758, 0.9995], ["Ga", 0.4954, 0.5035, 0.9994], ["Ga", 0.6594, 0.8318, 0.0009], ["Ga", 0.4977, 1.0, 0.0022], ["Ga", 0.6672, 0.3338, 0.0014], ["Ga", 0.8298, 0.6715, 0.0015], ["Ga", 0.8295, 0.1645, 0.9966], ["N", 0.1639, 0.6709, 0.013], ["N", 0.334, 0.0089, 0.0145], ["N", 0.1712, 0.175, 0.0138], ["N", 0.3299, 0.5038, 0.0135], ["N", 0.4971, 0.8337, 0.0152], ["N", 0.5012, 0.3398, 0.0129], ["N", 0.661, 0.6661, 0.0144], ["N", 0.8336, 0.999, 0.0123], ["N", 0.6662, 0.1668, 0.0138], ["N", 0.8329, 0.5041, 0.014], ["N", 1.0, 0.8362, 0.0141], ["N", 0.9922, 0.3339, 0.0127], ["Ga", 0.166, 0.6668, 0.0547], ["Ga", 0.3337, 0.0017, 0.0553], ["Ga", 0.1679, 0.1684, 0.0549], ["Ga", 0.3328, 0.5003, 0.0547], ["Ga", 0.4997, 0.8331, 0.0557], ["Ga", 0.5, 0.3343, 0.0547], ["Ga", 0.6654, 0.6661, 0.0552], ["Ga", 0.8332, 0.0003, 0.0542], ["Ga", 0.6675, 0.1667, 0.0548], ["Ga", 0.8338, 0.5006, 0.055], ["Ga", 0.0, 0.8335, 0.0552], ["Ga", 0.9981, 0.333, 0.0541], ["N", 0.0, 0.5, 0.0685], ["N", 0.1667, 0.8333, 0.0685], ["N", 0.0, 0.0, 0.0685], ["N", 0.1667, 0.3333, 0.0685], ["N", 0.3333, 0.6667, 0.0685], ["N", 0.3333, 0.1667, 0.0685], ["N", 0.5, 0.5, 0.0685], ["N", 0.6667, 0.8333, 0.0685], ["N", 0.5, 0.0, 0.0685], ["N", 0.6667, 0.3333, 0.0685], ["N", 0.8333, 0.6667, 0.0685], ["N", 0.8333, 0.1667, 0.0685], ["Ga", 0.0, 0.5, 0.11], ["Ga", 0.1667, 0.8333, 0.11], ["Ga", 0.0, 0.0, 0.11], ["Ga", 0.1667, 0.3333, 0.11], ["Ga", 0.3333, 0.6667, 0.11], ["Ga", 0.3333, 0.1667, 0.11], ["Ga", 0.5, 0.5, 0.11], ["Ga", 0.6667, 0.8333, 0.11], ["Ga", 0.5, 0.0, 0.11], ["Ga", 0.6667, 0.3333, 0.11], ["Ga", 0.8333, 0.6667, 0.11], ["Ga", 0.8333, 0.1667, 0.11], ["N", 0.1667, 0.6667, 0.1235], ["N", 0.3333, 1.0, 0.1235], ["N", 0.1667, 0.1667, 0.1235], ["N", 0.3333, 0.5, 0.1235], ["N", 0.5, 0.8333, 0.1235], ["N", 0.5, 0.3333, 0.1235], ["N", 0.6667, 0.6667, 0.1235], ["N", 0.8333, 1.0, 0.1235], ["N", 0.6667, 0.1667, 0.1235], ["N", 0.8333, 0.5, 0.1235], ["N", 0.0, 0.8333, 0.1235], ["N", 1.0, 0.3333, 0.1235], ["Ga", 0.1667, 0.6667, 0.1649], ["Ga", 0.3333, 1.0, 0.1649], ["Ga", 0.1667, 0.1667, 0.1649], ["Ga", 0.3333, 0.5, 0.1649], ["Ga", 0.5, 0.8333, 0.1649], ["Ga", 0.5, 0.3333, 0.1649], ["Ga", 0.6667, 0.6667, 0.1649], ["Ga", 0.8333, 1.0, 0.1649], ["Ga", 0.6667, 0.1667, 0.1649], ["Ga", 0.8333, 0.5, 0.1649], ["Ga", 0.0, 0.8333, 0.1649], ["Ga", 1.0, 0.3333, 0.1649], ["N", 0.0, 0.5, 0.1785], ["N", 0.1667, 0.8333, 0.1785], ["N", 0.0, 0.0, 0.1785], ["N", 0.1667, 0.3333, 0.1785], ["N", 0.3333, 0.6667, 0.1785], ["N", 0.3333, 0.1667, 0.1785], ["N", 0.5, 0.5, 0.1785], ["N", 0.6667, 0.8333, 0.1785], ["N", 0.5, 0.0, 0.1785], ["N", 0.6667, 0.3333, 0.1785], ["N", 0.8333, 0.6667, 0.1785], ["N", 0.8333, 0.1667, 0.1785], ["Ga", 0.0, 0.5, 0.2199], ["Ga", 0.1667, 0.8333, 0.2199], ["Ga", 0.0, 0.0, 0.2199], ["Ga", 0.1667, 0.3333, 0.2199], ["Ga", 0.3333, 0.6667, 0.2199], ["Ga", 0.3333, 0.1667, 0.2199], ["Ga", 0.5, 0.5, 0.2199], ["Ga", 0.6667, 0.8333, 0.2199], ["Ga", 0.5, 0.0, 0.2199], ["Ga", 0.6667, 0.3333, 0.2199], ["Ga", 0.8333, 0.6667, 0.2199], ["Ga", 0.8333, 0.1667, 0.2199], ["N", 0.1667, 0.6667, 0.2335], ["N", 0.3333, 1.0, 0.2335], ["N", 0.1667, 0.1667, 0.2335], ["N", 0.3333, 0.5, 0.2335], ["N", 0.5, 0.8333, 0.2335], ["N", 0.5, 0.3333, 0.2335], ["N", 0.6667, 0.6667, 0.2335], ["N", 0.8333, 1.0, 0.2335], ["N", 0.6667, 0.1667, 0.2335], ["N", 0.8333, 0.5, 0.2335], ["N", 0.0, 0.8333, 0.2335], ["N", 1.0, 0.3333, 0.2335], ["H", 0.3333, 1.0, 0.2551], ["H", 0.1667, 0.1667, 0.2551], ["H", 0.3333, 0.5, 0.2551], ["H", 0.5, 0.8333, 0.2551], ["H", 0.6667, 0.6667, 0.2551], ["H", 0.6667, 0.1667, 0.2551], ["H", 0.8333, 0.5, 0.2551], ["H", 0.0, 0.8333, 0.2551], ["H", 1.0, 0.3333, 0.2551], ["O", 0.638, 0.234, 0.7236], ["O", 0.7953, 0.638, 0.8199], ["O", 0.1972, 0.4716, 0.7963], ["O", 0.5656, 0.4047, 0.9157], ["Al", 0.8622, 0.0547, 0.7464], ["Al", 0.8046, 0.5107, 0.9512], ["Al", 0.4711, 0.6618, 0.9465], ["O", 0.0158, 0.104, 0.7657], ["Al", 0.6146, 0.5131, 0.8298], ["Al", 0.5271, 0.8408, 0.6476], ["Al", 0.6307, 0.5006, 0.76], ["O", 0.3996, 0.3017, 0.6846], ["Al", 0.1114, 0.6588, 0.7011], ["Al", 0.8632, 0.0144, 0.6466], ["Al", 0.7605, 0.9414, 0.8389], ["O", 0.6134, 0.794, 0.8539], ["O", 0.2819, 0.7055, 0.7167], ["Al", 0.8093, 0.2198, 0.8326], ["O", 0.7085, 0.4891, 0.8605], ["O", 0.9253, 0.4847, 0.7149], ["Al", 0.4644, 0.6804, 0.8336], ["O", 0.9728, 0.6838, 0.6811], ["O", 0.9806, 0.9673, 0.6304], ["Al", 0.6298, 0.1713, 0.6541], ["Al", 0.6664, 0.3265, 0.7924], ["Al", 0.9932, 0.0956, 0.8017], ["La", 0.1572, 0.155, 0.8725], ["O", 0.0325, 0.6399, 0.8178], ["O", 0.7283, 0.7086, 0.9003], ["O", 0.1807, 0.0022, 0.6807], ["Al", 0.5481, 0.3076, 0.7031], ["O", 0.8601, 0.9227, 0.812], ["O", 0.8566, 0.2514, 0.8713], ["Al", 0.8522, 0.1005, 0.8869], ["O", 0.1419, 0.345, 0.9625], ["O", 0.6908, 0.0476, 0.8351], ["Al", 0.7061, 0.5355, 0.8966], ["O", 0.8551, 0.5354, 0.9149], ["O", 0.0733, 0.3783, 0.6806], ["O", 0.0427, 0.0091, 0.9627], ["Al", 0.2379, 0.524, 0.6611], ["Al", 0.6719, 0.4726, 0.6454], ["O", 0.2685, 0.3143, 0.9137], ["O", 0.9058, 0.0195, 0.8626], ["Al", 0.8385, 0.7718, 0.795], ["Al", 0.1177, 0.9535, 0.6466], ["O", 0.174, 0.73, 0.919], ["Al", 0.616, 0.7768, 0.8911], ["O", 0.9477, 0.0908, 0.677], ["O", 0.1953, 0.851, 0.8626], ["O", 0.3386, 0.6937, 0.961], ["O", 0.38, 0.6799, 0.6348], ["O", 0.682, 0.3421, 0.9624], ["Al", 0.3273, 0.8404, 0.9447], ["O", 0.4978, 0.4005, 0.7321], ["O", 0.9501, 0.2283, 0.813], ["O", 0.5813, 0.1591, 0.7818], ["O", 0.3389, 0.0258, 0.74], ["O", 0.1823, 0.2535, 0.7178], ["Al", 0.3398, 0.1411, 0.6686], ["Al", 0.4371, 0.7095, 0.7065], ["Al", 0.8139, 0.2948, 0.7105], ["O", 0.8935, 0.2027, 0.7249], ["Al", 0.0314, 0.5657, 0.9245], ["O", 0.4827, 0.9181, 0.7472], ["O", 0.281, 0.1065, 0.6327], ["O", 0.6948, 0.8743, 0.6335], ["O", 0.4813, 0.9758, 0.9641], ["O", 0.065, 0.433, 0.9122], ["O", 0.112, 0.7716, 0.7289], ["O", 0.835, 0.6151, 0.6326], ["O", 0.5676, 0.4116, 0.7981], ["Al", 0.0106, 0.6374, 0.6477], ["O", 0.7948, 0.1237, 0.9591], ["O", 0.7246, 0.9609, 0.7682], ["Al", 0.1528, 0.697, 0.846], ["O", 0.3967, 0.9589, 0.9144], ["O", 0.7067, 0.9602, 0.9034], ["O", 0.9813, 0.819, 0.7735], ["O", 0.1507, 0.1856, 0.8216], ["O", 0.5366, 0.4906, 0.6327], ["Al", 0.9631, 0.3236, 0.6502], ["La", 0.1087, 0.9907, 0.7342], ["Al", 0.351, 0.3863, 0.7096], ["O", 0.4592, 0.5011, 0.9596], ["Al", 0.1364, 0.3419, 0.8211], ["O", 0.7557, 0.6251, 0.7265], ["O", 0.7873, 0.3624, 0.8215], ["O", 0.2071, 0.8864, 0.9626], ["Al", 0.0337, 0.2284, 0.7002], ["O", 0.6507, 0.3098, 0.6309], ["O", 0.8601, 0.9189, 0.7256], ["Al", 0.8708, 0.5389, 0.8383], ["O", 0.4746, 0.5321, 0.8385], ["O", 0.6875, 0.4476, 0.6822], ["O", 0.5341, 0.8397, 0.683], ["La", 0.6275, 0.1304, 0.9327], ["O", 0.1378, 0.3666, 0.8581], ["O", 0.5474, 0.7223, 0.7351], ["Al", 0.4149, 0.3559, 0.9355], ["O", 0.2414, 0.7396, 0.7739], ["Al", 0.8326, 0.5712, 0.7021], ["Al", 0.5553, 0.8325, 0.7657], ["La", 0.8381, 0.8901, 0.9375], ["O", 0.9621, 0.4682, 0.6315], ["O", 0.4731, 0.7313, 0.7964], ["O", 0.1569, 0.6306, 0.6665], ["Al", 0.5192, 0.0946, 0.7491], ["O", 0.1653, 0.9942, 0.91], ["O", 0.5437, 0.0067, 0.6341], ["O", 0.8128, 0.6651, 0.9626], ["O", 0.9937, 0.1584, 0.9101], ["O", 0.1183, 0.8072, 0.6311], ["Al", 0.7258, 0.7593, 0.7371], ["O", 0.3005, 0.6819, 0.8357], ["O", 0.8731, 0.1654, 0.6291], ["La", 0.9929, 0.6192, 0.7686], ["O", 0.9737, 0.5284, 0.9605], ["O", 0.3423, 0.1922, 0.9581], ["O", 0.1573, 0.3926, 0.6325], ["Al", 0.2847, 0.6494, 0.7972], ["O", 0.4685, 0.6851, 0.9109], ["O", 0.0072, 0.5469, 0.865], ["O", 0.6901, 0.6801, 0.7724], ["O", 0.6303, 0.7933, 0.9624], ["O", 0.756, 0.4458, 0.7649], ["O", 0.3577, 0.5345, 0.6908], ["Al", 0.0244, 0.4048, 0.8759], ["Al", 0.2317, 0.884, 0.8976], ["Al", 0.2952, 0.8387, 0.7418], ["O", 0.7932, 0.2535, 0.6728], ["Al", 0.1956, 0.0279, 0.9466], ["Al", 0.1179, 0.3142, 0.9276], ["O", 0.4998, 0.1538, 0.6772]]}, "definitions": "The barrier for holes is the channel's valence edge less the insulator's, and that for electrons is the insulator's conduction edge less the channel's. By our own rule, the glass's valence edge passes over one filled level for every 20 anions, which in oxides usually puts it 0.2 to 0.7 eV under the highest, and with nitrogen can put it further. Its conduction edge passes over up to as many empty levels that are spread over fewer than ten atoms.", "run_times": ["r²SCAN and HSE06 on the channel's crystal (4 atoms): 11 s on 16 vCPUs (Intel Xeon).", "melt, quench and vibrations of the glass with PET-MAD, 6 runs (120 atoms): 2,777 to 2,895 s each on 4 vCPUs (AMD EPYC).", "r²SCAN relaxation of the glass in the DFT code, 6 runs (120 atoms): 106 to 367 s each on 16 vCPUs (AMD EPYC, Intel Xeon).", "levels of the glass in the DFT code, once with HSE06 and twice with dielectric-dependent PBE0, 6 runs (120 atoms): 172 to 497 s each on 16 vCPUs (AMD EPYC, Intel Xeon).", "melt and quench of the insulator on the channel with PET-MAD, 10 runs (302 atoms): 1,543 to 2,186 s each on 16 vCPUs (AMD EPYC).", "r²SCAN relaxation of the stack in the DFT code, 10 runs (392 atoms): 462 to 1,140 s each on 16 vCPUs (AMD EPYC, Intel Xeon)."]}